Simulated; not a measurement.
{"formula": "Zn3(AsO4)2·4H2O", "space_group": "P-1", "property": "orbital make-up of the electronic states", "method": {"name": "r²SCAN, with Löwdin's projections of the states", "program": "our DFT code", "known_error": "In our tests on 61 crystals, our DFT code and VASP agreed within 0.05 eV on a centre and 1 point on a share nine times in ten, but another choice of orbitals often changes a share by 10 to 60% of itself, and typically moves a centre by 0.1 eV, or by 0.3 for an early metal's d and 0.7 for a metal's p."}, "notes": ["Our DFT code projects the states on free atoms' orbitals, made orthogonal by Löwdin's method, and our own script averages over energy, so counts and shares are approximate.", "A shell's centre is the mean energy of the middle 80% of its filled states, over all its element's atoms, and its marks are the means around their 10% and 90% points. Its count includes its share of the bonds, so a formally empty shell has one too.", "What a shell has below the lowest energy that is counted, as in the 2s bands of N, O and F, is left out, so its count can be short.", "In our tests against measurement (in arXiv:1505.05245 and arXiv:2007.11150), r²SCAN put the d states of Zn and Cd 1.6 to 3.2 eV too high.", "Energies are from the valence-band top, and states are counted down to −12 eV, or −17 for Zn 3d and As 4s. A shell may have gaps between its marks, so its centre is a mean and needn't be a level. Weight in a distant band can pull a mark far out, and the centre too.", "The shares of the highest filled and the lowest empty state are means over any states that are degenerate with them. Those within 0.3 eV can differ, since a flatter band nearby can outweigh that state.", "The remaining notes are on the crystal's structure and ground state.", "The gap in r²SCAN is typically 20 to 30% too narrow, by our tests."], "caution": "Some of these results are doubtful; see the notes after them.", "values": {"filled_shells": {"Zn 3d": {"electrons_per_atom": 9.9, "centre_eV": -3.7, "lower_mark_eV": -5.1, "upper_mark_eV": -1.5}, "H 1s": {"electrons_per_atom": 0.4, "centre_eV": -6.81, "lower_mark_eV": -7.7, "upper_mark_eV": -3.8}, "As 4s": {"electrons_per_atom": 0.5, "centre_eV": -8.39, "lower_mark_eV": -8.6, "upper_mark_eV": -6.1}, "As 4p": {"electrons_per_atom": 1.2, "centre_eV": -4.48, "lower_mark_eV": -5.7, "upper_mark_eV": -2.1}, "O 2p": {"electrons_per_atom": 5.1, "centre_eV": -2.79, "lower_mark_eV": -6.7, "upper_mark_eV": -0.4}}, "shares_within_0.3_eV_of_the_valence_band_top_percent": {"O 2p": 86, "Zn 3d": 12, "the rest": 1}, "shares_within_0.3_eV_of_the_conduction_band_bottom_percent": {"As 4s": 15, "O 2p": 13, "H 1s": 11, "the rest": 60}, "shares_of_the_highest_filled_state_percent": {"O 2p": 79, "Zn 3d": 19, "the rest": 2}, "shares_of_the_lowest_empty_state_percent": {"As 4s": 15, "H 1s": 12, "O 2p": 11, "the rest": 62}}, "structure": {"cell": {"a": 5.412, "b": 5.945, "c": 7.604, "alpha": 92.82, "beta": 94.98, "gamma": 90.96}, "sites": [["Zn", "1a", 0, 0, 0], ["Zn", "2i", 0.3133, 0.2407, 0.3979], ["H", "2i", 0.2462, 0.3949, 0.0312], ["H", "2i", 0.2481, 0.7692, 0.7734], ["H", "2i", 0.264, 0.3005, 0.8342], ["H", "2i", 0.3972, 0.7716, 0.9605], ["As", "2i", 0.164, 0.7391, 0.3696], ["O", "2i", 0.1395, 0.3052, 0.6065], ["O", "2i", 0.1894, 0.9732, 0.2486], ["O", "2i", 0.2291, 0.7617, 0.901], ["O", "2i", 0.2778, 0.5147, 0.2622], ["O", "2i", 0.2747, 0.2587, 0.9583], ["O", "2i", 0.33, 0.8031, 0.5645]], "relaxed_in": "r²SCAN", "starting_structure": "a calculated one from the Materials Project"}, "ground_state": {"method": "r²SCAN", "program": "our DFT code", "energy_above_hull_meV_per_atom": 0, "magnetic_order": "none"}, "notes_on_the_results": {"notes": ["The rest of the states lies in shells that aren't named, such as most elements' outer s, or in no orbital, as between the atoms. At the conduction-band bottom it is so large that the named shells are a poor description. Most metals' empty p shells aren't projected on, so their neighbours' counts and shares take in part of that weight."]}, "run_times": {"this_property": ["Our DFT code, r²SCAN single point with density of states (25 atoms, 100 k-points, 880-point k-mesh for the density of states): 50 s on 16 vCPUs (AMD EPYC)."]}}